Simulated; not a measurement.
{"series": "Knocking Mo, kicked with any ligands of its own, off a monolayer of MoS₂, along the normal, after a modification (S replaced by Cl)", "what_changes": "the coverage, and with it the site", "about": "These values are gathered from the members' own records, and the series may have further members that aren't given here. A pair of members is compared in the methods that have both. The methods disagree on it if two put it in opposite orders, each by more than any stated margin, and it's otherwise too close to tell if one is within that margin. Signs are counted likewise. A percentage is null where the mean size is within the margin. Agreement between methods doesn't show that they're right.", "quantities": [{"quantity": "the least kick that takes it off, in eV", "methods_and_checks": [{"for": ["none: Mo from atom 29, with 6 bonds to S"], "about": "Molecular dynamics in r²SCAN in VASP, on few k-points, with each threshold found to within 3%. Where surfaces are compared, each has one site, chosen for its few bonds to the host, and beside a foreign atom if any is. It needn't be the easiest site. A group's atoms all get the same velocity, and the threshold for a recoil of just one of them could be quite different. A sample was searched again in other functionals. Three thresholds in r²SCAN were checked against electron-beam damage. A threshold's largest part is the energy to free an atom, which was checked by 24 elements' cohesive energies, without zero-point or spin–orbit terms. In r²SCAN those are a mean of 0.36 eV (6%) off, and the differences between elements 0.51 eV (25%), of which 94% have the right sign. Those differences miss the mark of 20% that was set beforehand. The three thresholds meet theirs, which counts as a pass for a compound's bare sheet, though only one of them is such a sheet."}, {"for": ["2 in the cell, or 1.4 per nm²: Mo from atom 18, with 6 bonds to Cl and S", "4 in the cell, or 2.9 per nm²: Mo from atom 17, with 6 bonds to Cl and S"], "about": "Molecular dynamics in r²SCAN in VASP, on few k-points, with each threshold found to within 3%. Where surfaces are compared, each has one site, chosen for its few bonds to the host, and beside a foreign atom if any is. It needn't be the easiest site. A group's atoms all get the same velocity, and the threshold for a recoil of just one of them could be quite different. A sample was searched again in other functionals. Three thresholds in r²SCAN were checked against electron-beam damage. A threshold's largest part is the energy to free an atom, which was checked by 24 elements' cohesive energies, without zero-point or spin–orbit terms. In r²SCAN those are a mean of 0.36 eV (6%) off, and the differences between elements 0.51 eV (25%), of which 94% have the right sign. The three thresholds meet the marks that were set beforehand, and those differences miss theirs, of 20%. Neither check has a surface of this sort, so it's unchecked."}], "members": [{"member": "none: Mo from atom 29, with 6 bonds to S", "note": "It probably has to squeeze past another atom.", "r²SCAN": 20.4}, {"member": "2 in the cell, or 1.4 per nm²: Mo from atom 18, with 6 bonds to Cl and S", "note": "MoCl leaves. It probably has to squeeze past another atom.", "r²SCAN": 15.3}, {"member": "4 in the cell, or 2.9 per nm²: Mo from atom 17, with 6 bonds to Cl and S", "note": "MoCl₂S leaves.", "r²SCAN": 11.9}]}, {"quantity": "the frozen removal energy, in eV", "methods_and_checks": ["In VASP, on few k-points. The energy to take the kicked atoms far away with every atom frozen, theirs and the slab's, as single points on the r²SCAN structure. The slab and the free atoms are each neutral, and each the lowest that a few starting spins led to. The other methods start from r²SCAN's electronic states, and only rVV10 has long-range dispersion. Nothing relaxes, so it's more than a desorption energy. It can't be measured."], "members": [{"member": "none: Mo from atom 29, with 6 bonds to S", "r²SCAN": 13.7, "r²SCAN+rVV10": 14.03, "PBEsol": 15.32, "RPBE": 13.22, "HSE06": 13.87}, {"member": "2 in the cell, or 1.4 per nm²: Mo from atom 18, with 6 bonds to Cl and S", "r²SCAN": 11.0, "r²SCAN+rVV10": 11.33, "PBEsol": 12.73, "RPBE": 10.61, "HSE06": 11.05}, {"member": "4 in the cell, or 2.9 per nm²: Mo from atom 17, with 6 bonds to Cl and S", "r²SCAN": 8.93, "r²SCAN+rVV10": 9.27, "PBEsol": 10.55, "RPBE": 8.49, "HSE06": 8.93}], "agreement": {"margin": 0.1, "all methods": {"on_each_member's_sign": {"agree": 3, "disagree": 0}, "on_each_pair's_order": {"agree": 3, "disagree": 0}}, "r²SCAN+rVV10 against r²SCAN": {"on_each_member's_sign": {"agree": 3, "disagree": 0}, "on_each_pair's_order": {"agree": 3, "disagree": 0}, "mean_difference": 0.333, "mean_absolute_difference_as_percent_of_the_mean_size": 3.0, "mean_absolute_difference_in_changes_between_members_as_percent_of_their_mean_size": 0.2}, "PBEsol against r²SCAN": {"on_each_member's_sign": {"agree": 3, "disagree": 0}, "on_each_pair's_order": {"agree": 3, "disagree": 0}, "mean_difference": 1.66, "mean_absolute_difference_as_percent_of_the_mean_size": 14.8, "mean_absolute_difference_in_changes_between_members_as_percent_of_their_mean_size": 2.3}, "RPBE against r²SCAN": {"on_each_member's_sign": {"agree": 3, "disagree": 0}, "on_each_pair's_order": {"agree": 3, "disagree": 0}, "mean_difference": -0.437, "mean_absolute_difference_as_percent_of_the_mean_size": 3.9, "mean_absolute_difference_in_changes_between_members_as_percent_of_their_mean_size": 1.9}, "HSE06 against r²SCAN": {"on_each_member's_sign": {"agree": 3, "disagree": 0}, "on_each_pair's_order": {"agree": 3, "disagree": 0}, "mean_difference": 0.0733, "mean_absolute_difference_as_percent_of_the_mean_size": 0.7, "mean_absolute_difference_in_changes_between_members_as_percent_of_their_mean_size": 3.6}}}]}